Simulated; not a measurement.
{"formula": "K2Ca(CO3)2", "space_group": "R-3m", "property": "band gap", "method": {"name": "HSE06, without phonons or spin–orbit coupling, but for the values that name the coupling", "program": "dft"}, "structure": {"cell": {"a": 5.381, "c": 17.994}, "sites": [["K", "6c", 0, 0, 0.2088], ["Ca", "3a", 0, 0, 0], ["C", "6c", 0, 0, 0.4125], ["O", "18h", 0.1382, 0.8618, 0.5871]], "relaxed_in": "r²SCAN", "starting_structure": "a measured one from the Crystallography Open Database"}, "values": {"band_gap_eV": 6.35, "gap_type": "direct", "valence_top_at": "Γ", "conduction_bottom_at": "Γ", "least_direct_gap_eV": 6.35, "band_gap_with_spin_orbit_eV": 6.35}, "ground_state": {"method": "r²SCAN", "program": "dft", "energy_above_hull_meV_per_atom": 0, "band_gap_eV": 5.14, "magnetic_order": "none"}, "notes_on_the_results": {"notes": ["Spin–orbit coupling doesn't change the gap in r²SCAN on this structure, and so is taken not to change HSE06's."], "on_the_method": {"known_error": "In our tests on 19 crystals other than halides to which it gave over 6 eV, HSE06 missed the measured gap, mostly an edge of absorption, by 0.65 eV on average, and was usually too narrow."}}, "run_times": {"this_property": ["HSE06 single point with band energies (11 atoms, 50 k-points, bands at 3 k-points): 10 s on 16 vCPUs (AMD EPYC).", "r²SCAN+SOC single point with band energies (11 atoms, 108 k-points, with a search for the band edges over many further k-points): 8 s on 16 vCPUs (AMD EPYC).", "Together these used 4.8 vCPU-minutes.", "Of these, the runs added for a study of the band edges with spin–orbit coupling (methods run: r²SCAN+SOC) used 2.1 vCPU-minutes.", "A calculation may also rest on runs that weren't added for it."]}}